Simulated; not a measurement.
{"formula": "C8H6N6O5", "space_group": "P-1", "property": "orbital make-up of the electronic states", "method": {"name": "r²SCAN+rVV10, with Löwdin's projections of the states", "program": "our DFT code", "known_error": "In our tests on 61 crystals, our DFT code and VASP agreed within 0.05 eV on a centre and 1 point on a share nine times in ten, but another choice of orbitals often changes a share by 10 to 60% of itself, and typically moves a centre by 0.1 eV, or by 0.3 for an early metal's d and 0.7 for a metal's p."}, "notes": ["Our DFT code projects the states on free atoms' orbitals, made orthogonal by Löwdin's method, and our own script averages over energy, so counts and shares are approximate.", "A shell's centre is the mean energy of the middle 80% of its filled states, over all its element's atoms, and its marks are the means around their 10% and 90% points. Its count includes its share of the bonds, so a formally empty shell has one too.", "Energies are from the valence-band top, and states are counted down to −12 eV. A shell may have gaps between its marks, so its centre is a mean and needn't be a level. Weight in a distant band can pull a mark far out, and the centre too.", "The shares of the highest filled and the lowest empty state are means over any states that are degenerate with them. Those within 0.3 eV can differ, since a flatter band nearby can outweigh that state.", "The rest of the states lies in shells that aren't named, such as most elements' outer s, or in no orbital, as between the atoms.", "The remaining notes are on the crystal's structure and ground state.", "In a crystal of molecules, the gap in r²SCAN+rVV10 was typically 35 to 45% narrower than by G₀W₀ in our tests."], "caution": "Some of these results are doubtful; see the notes after them.", "structure": {"cell": {"a": 6.81, "b": 8.408, "c": 10.165, "alpha": 84.6, "beta": 74.84, "gamma": 62.98}, "sites": [["C", "2i", 0.1449, 0.1446, 0.1828], ["C", "2i", 0.1536, 0.5549, 0.7209], ["C", "2i", 0.178, 0.0398, 0.2988], ["C", "2i", 0.1998, 0.0705, 0.0546], ["C", "2i", 0.2601, 0.1878, 0.4484], ["C", "2i", 0.2631, 0.8549, 0.2791], ["C", "2i", 0.2813, 0.887, 0.0428], ["C", "2i", 0.3111, 0.777, 0.1533], ["H", "2i", 0.1687, 0.1554, 0.9677], ["H", "2i", 0.209, 0.2145, 0.5577], ["H", "2i", 0.234, 0.3112, 0.3939], ["H", "2i", 0.2659, 0.597, 0.6473], ["H", "2i", 0.3746, 0.6344, 0.1416], ["H", "2i", 0.4369, 0.0898, 0.4171], ["O", "2i", 0.1167, 0.1144, 0.4223], ["O", "2i", 0.288, 0.5981, 0.3893], ["O", "2i", 0.3226, 0.9054, 0.8108], ["O", "2i", 0.3676, 0.7752, 0.4829], ["O", "2i", 0.3554, 0.6548, 0.9048], ["N", "2i", -0.0008, 0.4059, 0.8488], ["N", "2i", 0.0454, 0.3324, 0.1981], ["N", "2i", 0.1401, 0.43, 0.1177], ["N", "2i", 0.1841, 0.3908, 0.7492], ["N", "2i", 0.3086, 0.735, 0.3929], ["N", "2i", 0.3249, 0.8094, 0.9097]], "relaxed_in": "r²SCAN+rVV10", "starting_structure": "a measured one from the Crystallography Open Database"}, "values": {"filled_shells": {"C 2p": {"electrons_per_atom": 2.6, "centre_eV": -4.74, "lower_mark_eV": -9.2, "upper_mark_eV": -0.7}, "H 1s": {"electrons_per_atom": 0.7, "centre_eV": -5.31, "lower_mark_eV": -10.1, "upper_mark_eV": -1.9}, "O 2p": {"electrons_per_atom": 4.3, "centre_eV": -3.01, "lower_mark_eV": -7.7, "upper_mark_eV": -0.5}, "N 2p": {"electrons_per_atom": 2.8, "centre_eV": -4.79, "lower_mark_eV": -10.1, "upper_mark_eV": -0.8}}, "shares_within_0.3_eV_of_the_valence_band_top_percent": {"C 2p": 42, "O 2p": 34, "N 2p": 15, "H 1s": 3, "the rest": 5}, "shares_within_0.3_eV_of_the_conduction_band_bottom_percent": {"O 2p": 40, "C 2p": 34, "N 2p": 23, "the rest": 3}, "shares_of_the_highest_filled_state_percent": {"C 2p": 40, "O 2p": 33, "N 2p": 17, "H 1s": 4, "the rest": 7}, "shares_of_the_lowest_empty_state_percent": {"O 2p": 39, "C 2p": 36, "N 2p": 21, "the rest": 3}}, "ground_state": {"method": "r²SCAN+rVV10", "program": "our DFT code", "energy_above_hull_meV_per_atom": 567, "magnetic_order": "none"}, "notes_on_the_results": {"notes": ["What a shell has below the lowest energy that is counted, as in the 2s bands of N, O and F, is left out, so its count can be short. That limit may run through a band here, so the marks and centres of H 1s and N 2p may depend on it.", "The remaining notes are on the crystal's structure and ground state.", "Its volume ends 6% smaller than in the measured structure from which it began. The calculation leaves out thermal and zero-point expansion."]}, "run_times": {"this_property": ["Our DFT code, r²SCAN+rVV10 single point with density of states (50 atoms, 48 k-points, 432-point k-mesh for the density of states): 2.6 min on 16 vCPUs (Intel Xeon)."]}}